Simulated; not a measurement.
{"formula": "CuGeAsS", "space_group": "R3m", "property": "point defect", "of": {"defect": "N on S's site"}, "method": {"name": "r²SCAN supercell at one k-point, searched from several starting structures in PBEsol, corrected for its size, and set against HSE06's band edges", "program": "VASP 6.6.1, with our DFT code for the band edges and the permittivity, and pydefect 0.10.1 for the correction", "known_error": "Twenty-four acceptors' levels were 0.26 eV from measured ones on average, and mostly too deep; formation energies were 0.5 eV off for Schottky and Frenkel pairs, nearly all in halides, and a like calculation of neutral oxygen vacancies was 0.8 eV off; those tests had no host whose gap r²SCAN closes."}, "notes": ["Charges from +1 to −1 were calculated, in a supercell of 48 atoms whose images lie 10.2 Å apart. There, at one mean-value k-point, away from Γ, VASP relaxed six defect structures with PBEsol, and then, with r²SCAN, the best at each charge that the defect held. A relaxation stops, often at its first step in the second functional, once it is predicted to gain under 4 meV more in the first or 8 meV in the second, and that gain is counted. One that runs out of steps may have up to 50 meV left. The size correction (after Kumagai and Oba) uses a static permittivity of 11.7 to 11.8 by axis, from our DFT code's perturbation theory with r²SCAN. That functional gives this crystal next to no gap, so the permittivity is a rough one, from a coarse k-mesh that avoids the points of high symmetry, and with the response to a field in HSE06.", "N₂ is taken as no richer than at 1000 K and 1 bar, and all else is at 0 K.", "The remaining notes are on the crystal's structure and ground state.", "r²SCAN puts Cu's and Ag's filled d levels too high, so such a compound's gap is typically 0.6 to 1.1 eV too narrow, and can close."], "caution": "Some of these results are doubtful; see the notes after them.", "structure": {"cell": {"a": 3.843, "c": 18.811}, "sites": [["Cu", "3a", 0, 0, 0], ["Ge", "3a", 0, 0, 0.4823], ["As", "3a", 0, 0, 0.8728], ["S", "3a", 0, 0, 0.3642]], "relaxed_in": "r²SCAN", "starting_structure": "a calculated one from the Alexandria database"}, "values": {"host_band_gap_eV": 0.39, "stable_charges": [0, -1], "transition_levels": [{"charges": "0/-1", "above_valence_band_eV": 0.07, "below_conduction_band_eV": 0.32, "kind": "shallow acceptor"}], "formation_energy_with_fermi_level_at_valence_band_top_eV": {"0": 2.53, "-1": 2.6}, "formation_energy_with_fermi_level_in_mid_gap_eV": 2.41, "growth_for_these_energies": {"favours_the_defect": "most", "chemical_potentials_from_elements_at_0_K_eV": {"N": -1.03, "S": -0.93}, "in_equilibrium_with": ["elemental Cu", "elemental Ge", "N₂ gas at 1000 K and 1 bar", "solid CuGe₂As₃ from Alexandria"]}}, "ground_state": {"method": "r²SCAN", "program": "our DFT code", "energy_above_hull_meV_per_atom": 0, "magnetic_order": "none"}, "notes_on_the_results": {"notes": ["Aligned by the mean electrostatic potential, HSE06's valence-band top lies 0.51 eV below r²SCAN's, and its conduction-band bottom 0.10 eV below r²SCAN's, whose bands overlap by 0.01 eV with the supercell's settings. Since its bands meet or nearly do, r²SCAN's edges needn't be the same states as HSE06's, so whatever rests on them is rough. Unless it is said below, a deep level stays put while those edges move, so its depth changes by that edge's shift.", "The level (0/−1) is shallow: no deeper state of its hole was found by a search that began in PBEsol, and a hydrogen-like model with a calculated band mass of 0.77 free-electron masses binds it by roughly 0.075 eV.", "At a charge of −1, it has 1 Ge at 1.82 Å and 3 Cu at 1.99 Å, where S had 1 Ge at 2.22 Å and 3 Cu at 2.29 Å.", "With the Fermi level at the valence-band top, the formation energy is 3.02 eV at a charge of +1. By these runs that charge is never stable, and in a larger cell the defect may not keep it.", "With so narrow a gap in r²SCAN the bands are far from parabolic, so the band mass is rough, and so is a shallow level's depth. Only the nearest neighbours are listed, so longer bonds may be left out."]}, "run_times": {"this_property": ["Our DFT code, r²SCAN single point, 2 runs (4 atoms): 3 s (108 k-points) and 12 s (2,916 k-points) on 4 vCPUs (AMD EPYC).", "Our DFT code, HSE06 single point with band energies, 3 runs (4 atoms, 196 k-points): from 29 s to 47 s (both of those: bands at 3 k-points) on 16 vCPUs (AMD EPYC), summing to 1.9 min.", "Our DFT code, HSE06 single point (4 atoms, 196 k-points): 29 s on 16 vCPUs (AMD EPYC).", "Our DFT code, r²SCAN single point with band energies (4 atoms, 256 k-points, bands at 4 k-points): 7 s on 4 vCPUs (AMD EPYC).", "Our DFT code, r²SCAN DFPT permittivity and Born charges with their ground state, stopped by an error (4 atoms, 108 k-points): 5 s on 16 vCPUs (AMD EPYC).", "Our DFT code, HSE06 DFPT permittivity and Born charges with their ground state (4 atoms, 108 k-points): 8.4 min on 16 vCPUs (AMD EPYC).", "Our DFT code, r²SCAN DFPT Γ-point phonons with their ground state (4 atoms, 108 k-points): 3.8 min on 4 vCPUs (AMD EPYC).", "pydefect, finite-size charge corrections, 6 runs: 1 to 2 s each on 4 vCPUs (AMD EPYC), summing to 9 s.", "Its runs, timed or not, include those on the perfect crystal, and any on an element, but not those behind its hull of competing phases."]}}